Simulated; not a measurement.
{"formula": "YCuS2", "space_group": "Pnma", "property": "point defect", "of": {"defect": "interstitial H"}, "method": {"name": "HSE06 supercell at one k-point, with the atoms held where r²SCAN left them after a search in PBEsol, and corrected for its size", "program": "VASP 6.6.1, with our DFT code for the band gap and the permittivities, and pydefect 0.10.1 for the correction", "known_error": "Hydrogen's levels were 0.09 eV from measured ones on average in eight semiconductors."}, "notes": ["Charges from +1 to −3 were calculated, in a supercell of 64 atoms whose images lie 10.1 Å apart. There, at one mean-value k-point, away from Γ, VASP relaxed 19 defect structures with PBEsol, and then, with r²SCAN, the best at each charge that the defect held. A relaxation stops, often at its first step in the second functional, once it is predicted to gain under 4 meV more in the first or 8 meV in the second, and that gain is counted. One that runs out of steps may have up to 50 meV left. The size correction (after Kumagai and Oba) uses a static permittivity of 13.3 to 16.0 by axis.", "Only its likeliest places were calculated, so a lower one may have been missed. Only the nearest neighbours are listed, so longer bonds may be left out.", "The remaining notes are on the crystal's structure and ground state.", "r²SCAN puts Cu's and Ag's filled d levels too high, so such a compound's gap is typically 0.6 to 1.1 eV too narrow, and can close."], "caution": "Some of these results are doubtful; see the notes after them.", "structure": {"cell": {"a": 13.454, "b": 3.946, "c": 6.245}, "sites": [["Y", "4c", 0.1345, 0.25, 0.0023], ["Cu", "4c", 0.4565, 0.25, 0.1218], ["S", "4c", 0.2979, 0.25, 0.2562], ["S", "4c", 0.4612, 0.25, 0.7461]], "relaxed_in": "r²SCAN", "starting_structure": "a measured one from the Crystallography Open Database"}, "values": {"host_band_gap_eV": 2.67, "stable_charges": [1, -1], "transition_levels": [{"charges": "+1/-1", "above_valence_band_eV": 1.61, "below_conduction_band_eV": 1.06}]}, "ground_state": {"method": "r²SCAN", "program": "our DFT code", "energy_above_hull_meV_per_atom": 0, "magnetic_order": "none"}, "notes_on_the_results": {"notes": ["VASP then ran HSE06 on four of the defect's structures and on the perfect cell, with the atoms held. Those are the states that were stable in r²SCAN or might become so, and the hybrid hasn't tested any other charge. The valence-band top is the perfect cell's highest level, moved by r²SCAN's step from its k-point to the true top, and the gap of 2.7 eV is HSE06's by our DFT code.", "As the Fermi level rises through the gap, the defect's charge goes from +1 to −1. (+1/−1) lies 1.61 eV above the valence-band top and 1.06 eV below the conduction-band bottom. It takes more than one electron at once (negative U), and there the charge 0 lies 0.66 eV higher.", "Counting from the valence-band top, the study from r²SCAN's energies, in the same gap, has (+1/−1) at 1.64 eV.", "At a charge of +1, it has 1 S at 1.37 Å, and one Cu atom has moved 0.8 Å away from it. At a charge of −1, it has 1 Cu at 1.85 Å and 3 Y at 2.17 to 2.25 Å.", "HSE06 often makes so wide a gap too narrow, by a few tenths of an eV or, in the widest, by over 2 eV, so levels may lie further from one edge or both than is given, and one just inside the true gap may be missed.", "Another form of this crystal is 1 meV per atom lower, so this one may be unstable to a distortion that this supercell can't hold."]}, "run_times": {"this_property": ["Our DFT code, r²SCAN single point (16 atoms, 30 k-points): 10 s on 4 vCPUs (AMD EPYC).", "Our DFT code, HSE06 single point with band energies (16 atoms, 30 k-points, bands at 4 k-points): 1.8 min on 16 vCPUs (AMD EPYC).", "Our DFT code, r²SCAN single point with band energies (16 atoms, 64 k-points, bands at 4 k-points): 16 s on 4 vCPUs (AMD EPYC).", "Our DFT code, r²SCAN DFPT Γ-point phonons, permittivity and Born charges with their ground state (16 atoms, 48 k-points, further k-points of its own for the field's response): 88 s on 16 vCPUs (AMD EPYC).", "pydefect, finite-size charge corrections, 27 runs: 2 to 4 s each on 4 vCPUs (AMD EPYC), summing to 73 s.", "Its runs, timed or not, include those on the perfect crystal, and the semilocal search for the defect's structures."]}}